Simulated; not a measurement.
{"formula": "YAl2Sn", "space_group": "P4/mmm", "property": "Mössbauer parameters", "of": {"nucleus": "119Sn"}, "method": {"name": "r²SCAN", "program": "dft", "known_error": "In our tests its isomer shifts missed 27 measured ones by 0.12 mm/s on average, and its splittings were typically a quarter off, and too large for tin(II)."}, "notes": ["The parameters are for atoms at rest. Velocities are for the γ ray of 23.87 keV. The splitting has the sign of eQVzz, for the excited level's tabulated quadrupole moment Q of −132 mb (Stone, IAEA, INDC(NDS)-0833, 2021).", "The isomer shift is against CaSnO₃ or SnO₂, from the density at the nucleus by a straight line that is fitted to the measured shifts of 27 sites. How well it ranks similar crystals hasn't been tested.", "Spin–orbit coupling is left out, which can move the gradients at and beside Sn. In our tests it moved some heavy elements' by next to nothing, and Bi's in Bi₂Se₃ by over half."], "structure": {"cell": {"a": 4.409, "c": 4.392}, "sites": [["Y", "1a", 0, 0, 0], ["Al", "2e", 0, 0.5, 0.5], ["Sn", "1c", 0.5, 0.5, 0]], "relaxed_in": "r²SCAN", "starting_structure": "a calculated one from the Alexandria database"}, "values": {"sites": {"Sn": {"isomer_shift_mm_per_s": 2.02, "quadrupole_splitting_mm_per_s": -1.37, "Vzz_1e21_V_per_m2": 16.6, "asymmetry": 0, "Vzz_axis": "along c"}}}, "ground_state": {"method": "r²SCAN", "program": "dft", "energy_above_hull_meV_per_atom": 94, "magnetic_order": "none"}, "notes_on_the_results": {"notes": ["By Löwdin's projections, Sn's valence shell holds 1.29 s and 2.68 p electrons, of which the p orbital along the axis of Vzz holds 0.78 electrons, and the two across it 0.95 each on average. These counts move charge from anions to cations, so they compare only between sites with like neighbours, and to about 0.03 electron. In our tests an imbalance of under 0.2 electron followed the gradient poorly. In a few test crystals an s electron was worth about +3.6 mm/s of shift, and a p electron −0.4."]}, "run_times": {"this_property": ["r²SCAN single point with electric field gradients (4 atoms, 11,492 k-points): 13 s on 16 vCPUs (AMD EPYC).", "r²SCAN single point with electric field gradients (4 atoms, 4,394 k-points): 10 s on 4 vCPUs (AMD EPYC).", "r²SCAN single point (4 atoms, 2,420 k-points): 14 s on 4 vCPUs (Intel Xeon).", "Together these used 5.1 vCPU-minutes."]}}